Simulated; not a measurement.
{"formula": "VPd5Au4", "space_group": "P4/mmm", "property": "magnetic moments under pressure", "method": {"name": "r²SCAN, from cells of slightly less and more volume with the shape and atoms relaxed, at 0 K", "program": "dft", "known_error": "In our tests of r²SCAN on three strongly magnetic metals, the net moment's fall with pressure was within 12% of the measured one in two of them, but three times too small in YFe₂, and in 29 crystals whose d ln m/d ln V was 1 or more, another meta-GGA found no magnetic order in half, and typically differed by a factor of two in the rest."}, "notes": ["The values leave out spin–orbit coupling.", "The remaining notes are on the crystal's structure and ground state.", "r²SCAN can give a metal moments that are too large, or that the real one lacks, and can choose the wrong order."], "caution": "The crystal's structure or ground state is in some doubt; see the notes after the results.", "structure": {"cell": {"a": 2.819, "c": 19.908}, "sites": [["V", "1a", 0, 0, 0], ["Pd", "1d", 0.5, 0.5, 0.5], ["Pd", "2h", 0.5, 0.5, 0.0896], ["Pd", "2h", 0.5, 0.5, 0.2964], ["Au", "2g", 0, 0, 0.1951], ["Au", "2g", 0, 0, 0.3983]], "relaxed_in": "r²SCAN", "starting_structure": "a calculated one from the Alexandria database"}, "values": {"log_moment_slope_with_log_volume": 1.64, "hydrostatic_bulk_modulus_GPa": 168}, "ground_state": {"method": "r²SCAN", "program": "dft", "energy_above_hull_meV_per_atom": 30, "magnetic_order": "antiferromagnetic"}, "notes_on_the_results": {"notes": ["With 2% less and more volume (steps of 0.02 in ln V), and the shape and atoms relaxed, in the same magnetic order, the pressure changes by +3.55 and −3.17 GPa, which is a bulk modulus of 168 GPa. Each 1% of volume changes a by 0.34% and c by 0.33%.", "The integral of the spin density's size, which is 0.21 μB per atom, changes by −3.37% when squeezed and by +3.18% when stretched, so d ln m/d ln V is 1.64.", "The remaining notes are on the crystal's structure and ground state.", "In its magnetic order, a distortion strains the crystal by up to 0.3%, which is averaged out in the structure that is given."]}, "run_times": {"this_property": ["r²SCAN relaxation in a fixed cell, 8 runs (20 atoms, 280 k-points, spin-polarised): from 36 s (1 step) to 2.8 min (3 steps) on 16 vCPUs, summing to 12 min."]}}